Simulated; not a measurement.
{"formula": "LiTi2(PO4)3", "space_group": "R-3c", "property": "lattice thermal conductivity", "of": {"temperature_K": 600}, "method": {"name": "the phonons' Boltzmann equation with three-phonon, four-phonon and isotope scattering, and wave-like tunnelling between branches, on forces from r²SCAN", "program": "The DFT code, phono3py 4.13 and FourPhonon 1.3, with our own scripts for the force constants", "known_error": "In our tests near 300 K, some in PBEsol, crystals that were too anharmonic for this method or had imaginary modes came out at 0.3 to 4 times the measured value."}, "notes": ["An element's sites are numbered in the order in which the structure lists them.", "Wavevectors q are in the reciprocal axes of the conventional cell.", "The remaining notes are on the crystal's structure and ground state.", "The gap in r²SCAN is typically 20 to 30% too narrow, by our tests."], "caution": "Some of these results are doubtful; see the notes after them.", "values": {"conductivity_W_per_m_K": null}, "structure": {"cell": {"a": 8.546, "c": 20.785}, "sites": [["Li", "6b", 0, 0, 0], ["Ti", "12c", 0, 0, 0.1409], ["P", "18e", 0.2909, 0, 0.25], ["O", "36f", 0.0009, 0.1878, 0.1899], ["O", "36f", 0.0233, 0.1879, 0.9203]], "relaxed_in": "r²SCAN", "starting_structure": "a measured one from the Crystallography Open Database"}, "ground_state": {"method": "r²SCAN", "program": "dft", "energy_above_hull_meV_per_atom": 0, "magnetic_order": "none"}, "notes_on_the_results": {"notes": ["The conductivity isn't settled, since at 600 K the calculated widths of its phonons are on average 32.3% of their frequencies, counting none as over 100%, and we trust this perturbation theory only up to 8%. Without four-phonon scattering, whose calculated rates are unsure once they are so high, the mean width would be 11.2%. The fitted force constants give no imaginary phonon.", "The solution itself came to 1.34 W/(m K), as a mean over directions. That and the figures below may be far off, and count as no values. In our tests, crystals that were too anharmonic mostly came out at 0.4 to 0.9 times their measured conductivities, but CuI at 4 times. The force constants were fitted to the forces in 40 randomly displaced supercells, with Born charges found by perturbation theory with r²SCAN.", "The conductivity is the same in every direction, to within 0.1%.", "The heat capacity is 2.94 MJ/(m³ K). In displacements as large as classical thermal motion's, the cubic forces are 18% of the harmonic ones. The strongest bonds set that figure, which says little of a loosely held atom. Over all the modes, most of which carry little heat, the phonons' widths are on average 32.3% of their frequencies, and would be 11.2% without four-phonon scattering. Four-phonon collisions make 43% of the scattering of those that carry the heat.", "Half of the heat is carried by phonons below 204 cm⁻¹, and nine tenths below 1059, in a spectrum that reaches 1251 and whose widest gap runs from 687 to 977. Half is carried by free paths of over 0.35 nm, in modes that hold 3.2% of the heat capacity. Half is carried by phonons that are faster than 2.4 km/s, and half by those that live longer than 0.21 ps. These medians follow whichever modes still carry the heat, so more scattering can raise them.", "By frequency, in steps of 200 cm⁻¹ from zero, the shares of the heat are 50, 18, 19, 2, 1 and 9%, with 3% above 1200. By branch, counted from the lowest at each wavevector, the first 6 carry 8, 22, 1, 0, 0 and 0%, and the other 102 together 68%.", "These are the 8 modes with the largest shares of the heat on this mesh of 225 wavevectors, each with its number of equivalent wavevectors, its frequency, speed and lifetime, and their joint share: branch 2 at q = (1/5, 0, 0), ×6, 44 cm⁻¹, 4.8 km/s, 2.8 ps, 17.4%; branch 1 at q = (0, 1/5, 1/3), ×6, 43 cm⁻¹, 3.8 km/s, 0.80 ps, 2.5%; branch 2 at q = (0, 1/5, 1/3), ×6, 45 cm⁻¹, 4.0 km/s, 0.67 ps, 2.4%; branch 1 at q = (1/5, 0, 0), ×6, 37 cm⁻¹, 3.5 km/s, 0.72 ps, 2.3%; branch 14 at q = (1/5, 1/5, 0), ×6, 133 cm⁻¹, 5.5 km/s, 0.39 ps, 2.1%; branch 2 at q = (1/5, 0, 1/3), ×6, 51 cm⁻¹, 4.5 km/s, 0.19 ps, 0.8%; branch 1 at q = (0, 0, 1/3), ×2, 22 cm⁻¹, 4.0 km/s, 1.1 ps, 0.8%; branch 2 at q = (0, 0, 1/3), ×2, 22 cm⁻¹, 4.0 km/s, 1.1 ps, 0.8%. The modes nearest Γ also stand for the longer waves that the mesh misses, so their shares, and those of the lowest frequencies, depend on the mesh. The four-phonon rates are sampled at random, so the lifetime and share of a mode that is scattered mostly that way can be far off.", "It would be 28% higher without four-phonon scattering, the same with one isotope of each element, and the same by relaxation times. Tunnelling between modes gives 85% of it, or 1.1 W/(m K), which is left out of the shares of the heat above. In grains of 100 nm, whose walls scatter every phonon, it is 1.33 W/(m K), or 99% as much. That includes 1.1 W/(m K) of tunnelling, which was calculated again with the walls' scattering added to the modes' widths. Of the heat in those grains, tunnelling aside, half is carried below 213 cm⁻¹ and nine tenths below 1065, and the lowest three branches carry 29%. Tunnelling isn't calculated again for the mean values without four-phonon scattering and with one isotope of each element, but is held at 1.1 W/(m K).", "By the fitted force constants, the lowest optical mode at Γ is 83 cm⁻¹, moving the atoms mostly perpendicular to c, with 60% of its kinetic energy on Li and 31% on O (23% on O1); and the lowest mode of the waves that double the cell, at q = (1/2, 0, 1/2), is 56 cm⁻¹, with 61% of its kinetic energy on O (31% on O1 and 30% on O2), 20% on P and 15% on Ti. A mode can be low because its atoms are heavy, so these shares needn't show which atom is held most loosely.", "At 600 K its phonons are strongly damped. Heat then also shifts their frequencies, which is left out, and can change the value by a third or more. The widths and the four-phonon share may be too high, and the conductivity too low, since the crystal has stiff bonds, with phonons up to 1251 cm⁻¹, and where such bonds swing, as in a molecular ion, this method can overstate four-phonon scattering.", "A separate calculation of its harmonic spectrum, by frozen waves, found no imaginary mode at its own wavevectors."]}, "run_times": {"this_property": ["Drawing of randomly displaced supercells: 3 s on 4 vCPUs (Intel Xeon).", "r²SCAN single point, 44 runs: from 8 s (108 atoms, 2 k-points) to 39 s (180 atoms, 4 k-points) on 16 vCPUs, summing to 14 min.", "r²SCAN DFPT permittivity and Born charges with their ground state (36 atoms, 50 k-points, further k-points of its own for the field's response): 29 s on 16 vCPUs (AMD EPYC).", "phono3py and FourPhonon, phonon Boltzmann transport with three-phonon scattering and randomly sampled four-phonon processes, after a fit of force constants to given forces (36 atoms, 225 three-phonon q-points): 7.5 min on 16 vCPUs (AMD EPYC).", "Together these used 5.9 vCPU-hours."]}}